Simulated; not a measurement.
{"material": "amorphous Ge₃₁Sb₃₁Se₃₈", "family": "infrared chalcogenide glasses", "design": {"base": "Ge", "second": "Sb", "second_percent": 31, "third": "Se", "third_percent": 38, "fourth": null, "fourth_percent": 0}, "nominal_atomic_percent": {"Ge": 31.0, "Sb": 31.0, "Se": 38.0}, "method": "One cell of this glass, which learned potentials quenched from the melt and DFT then relaxed. One cell's values scatter about the glass's. The melts were cooled under a load, which was chosen to bring six trial glasses near their measured densities. So fast a quench leaves more disorder than a real glass has, and the composition may really crystallise or unmix. VASP then calculated the cells in r²SCAN+rVV10 at one k-point, without spin. A learned potential proposes how the ions follow a strain or a field, and directions in which it slides are pinned. That can leave one cell's modulus a fifth too high. The moduli are Voigt's averages, an upper bound. Neighbours are counted within 0.4 Å of the sum of their covalent radii but not across four-membered rings, and their means are over the atoms. The mean bond length averages each kind of bond's median. The formation energy is from the elements' crystals and molecules, with no correction. The electrons' responses are plain r²SCAN's. The spectrum is of independent electrons on a finer mesh, with the empty bands raised by HSE06's shift. Tauc's line is fitted where α is 100,000 to 400,000 per cm. The index is at 1550 nm, from that spectrum alone. The index leaves out the defects' absorption, below the Tauc gap or under 0.25 eV in r²SCAN. A nearly gapless cell's index can be a fifth from the others'.", "check_against_measurements": {"summary": "Against measurements on chalcogenide films and glasses, this method's mean error, and its root-mean-square error in a change, were: density 3% low and 4% (32 cases, and 1 with no value); Young's modulus 14% low and 20% (32 cases); index 7% high and 11% (18 cases); dielectric constant κ 4% high and 24% (8 cases, and 2 with no value); Tauc gap 22% low and 29% (27 cases). Over amorphous materials of all sorts, they were 1% high and 2% for 50 bond lengths, and 1% high and 13% for 53 coordination numbers. Between like materials the Tauc gap did no better than predicting no change. There were too few cases to judge dielectric constant κ. No formation energy or thermal conductivity was compared.", "properties": {"density": {"bar": "met", "least_change_taken_as_resolved": "10%"}, "Young's modulus": {"bar": "missed, with an error in a change of 20%, against a bar of 13% and 44% for predicting no change", "least_change_taken_as_resolved": "22%"}, "refractive index": {"bar": "missed, with an error in a change of 11%, against a bar of 3.5% and 22% for predicting no change", "least_change_taken_as_resolved": "13%"}, "mean bond length": {"bar": "missed, with an error in a change of 2.7% among films, against a bar of 2% and 22% for predicting no change", "least_change_taken_as_resolved": "4%"}, "mean coordination number": {"bar": "missed, with an error in a change of 13% (15% among films), against a bar of 10% and 69% for predicting no change", "least_change_taken_as_resolved": "17%"}}, "failed": {"Tauc gap, between like materials": "an error in a change of 29%, against a bar of 9% and 24% for predicting no change"}}, "atoms_in_the_cell": {"Ge": 32, "Sb": 32, "Se": 39}, "density_g_per_cm3": 5.276, "youngs_modulus_gpa": 29.704, "mean_coordination": 2.951, "mean_bond_length_angstrom": 2.599, "formation_energy_ev_per_atom": -0.059, "static_dielectric_constant": 27.978, "refractive_index": 4.403, "tauc_gap_ev": 0.645, "bulk_modulus_gpa": 24.105, "shear_modulus_gpa": 11.472, "electronic_dielectric_constant": 16.428, "hse06_gap_between_levels_at_gamma_ev": 0.972, "failures": [], "structure_from_the_learned_potential": {"cubic_cell_side_angstrom": 14.299, "positions_angstrom": {"Ge": [[11.305, 1.52, 0.459], [6.687, 12.26, 4.385], [5.675, 7.052, 5.583], [7.316, 8.821, 5.508], [13.187, 9.522, 0.345], [11.784, 2.656, 8.159], [10.338, 3.814, 11.594], [4.565, 3.917, 5.021], [9.003, 11.55, 11.094], [8.478, 7.621, 2.338], [9.144, 4.645, 0.04], [2.534, 9.227, 8.452], [3.729, 12.439, 1.352], [6.016, 14.173, 6.185], [6.424, 1.086, 0.987], [12.036, 6.193, 9.434], [0.052, 13.777, 1.056], [2.584, 13.96, 8.172], [1.754, 13.62, 4.45], [10.08, 9.727, 7.955], [3.842, 0.535, 4.996], [10.739, 13.086, 6.659], [12.286, 2.646, 10.581], [12.928, 0.44, 11.719], [4.933, 8.781, 8.795], [0.197, 4.007, 7.217], [5.319, 6.422, 7.975], [9.825, 13.66, 10.107], [9.34, 3.649, 2.313], [3.316, 13.269, 11.948], [2.733, 5.574, 5.408], [9.504, 2.014, 7.541]], "Sb": [[12.214, 0.528, 3.892], [5.574, 14.27, 10.898], [1.079, 7.135, 9.215], [0.731, 12.681, 6.746], [8.566, 11.179, 1.456], [13.898, 8.004, 6.648], [3.457, 7.881, 4.33], [5.591, 2.544, 7.125], [4.992, 12.859, 8.383], [6.772, 12.108, 12.412], [6.795, 4.464, 9.142], [13.202, 11.646, 11.603], [5.441, 5.282, 11.793], [9.191, 5.646, 4.123], [3.548, 7.214, 0.565], [13.074, 8.841, 10.552], [8.631, 9.115, 10.107], [2.724, 2.916, 10.297], [5.7, 5.313, 0.406], [7.954, 7.018, 14.119], [4.379, 2.77, 12.637], [2.985, 10.538, 12.087], [1.509, 0.351, 10.523], [6.594, 9.484, 2.997], [1.742, 4.034, 12.756], [11.968, 8.589, 4.199], [12.718, 10.211, 8.07], [10.749, 11.152, 13.064], [2.866, 6.579, 12.014], [10.614, 8.378, 12.089], [13.989, 6.238, 1.384], [1.772, 9.791, 5.986]], "Se": [[0.496, 1.05, 3.287], [12.016, 4.917, 7.26], [0.621, 4.729, 4.901], [7.928, 13.61, 14.273], [4.502, 10.536, 0.314], [13.43, 1.752, 6.729], [11.706, 3.033, 2.486], [6.174, 10.13, 7.182], [11.782, 6.075, 3.811], [13.514, 4.682, 10.713], [8.26, 1.053, 9.322], [3.948, 2.343, 3.401], [6.14, 5.348, 3.914], [8.929, 11.723, 7.229], [8.15, 3.784, 6.728], [7.995, 1.788, 2.829], [12.246, 12.257, 5.084], [2.033, 11.78, 2.917], [10.412, 9.028, 1.98], [5.37, 13.628, 2.662], [10.48, 0.281, 12.203], [13.69, 1.516, 13.843], [9.728, 5.645, 10.168], [1.776, 11.109, 9.648], [5.39, 9.6, 11.006], [8.255, 3.177, 12.646], [11.385, 4.715, 13.556], [14.227, 7.598, 13.467], [2.124, 5.338, 1.651], [3.02, 5.568, 7.883], [9.515, 8.094, 6.244], [14.256, 8.614, 2.607], [3.019, 14.198, 14.185], [2.81, 1.804, 6.933], [0.421, 11.358, 13.682], [11.806, 13.733, 8.735], [11.793, 13.513, 1.627], [8.923, 12.644, 3.515], [9.532, 0.595, 5.642]]}}, "structure_relaxed_by_dft": {"cubic_cell_side_angstrom": 14.305, "positions_angstrom": {"Ge": [[11.376, 1.425, 0.503], [6.866, 12.209, 4.412], [5.866, 6.886, 5.477], [7.423, 8.769, 5.553], [13.229, 9.63, 0.391], [11.779, 2.743, 8.163], [10.02, 3.657, 11.567], [4.608, 3.762, 4.95], [9.048, 11.627, 11.148], [8.428, 7.605, 2.409], [8.985, 4.606, 0.101], [2.543, 9.18, 8.43], [3.798, 12.363, 1.344], [6.113, 14.182, 6.189], [6.481, 1.122, 0.956], [11.406, 6.429, 9.097], [0.163, 13.808, 1.065], [2.737, 13.833, 8.159], [1.82, 13.506, 4.443], [10.146, 9.775, 8.008], [3.98, 0.337, 4.838], [10.84, 13.146, 6.714], [12.262, 2.96, 10.58], [12.912, 0.647, 11.686], [4.96, 8.726, 8.75], [0.081, 4.195, 7.254], [5.472, 6.384, 7.923], [9.9, 13.715, 10.153], [9.374, 3.642, 2.367], [3.366, 13.261, 11.937], [2.831, 5.511, 5.336], [9.528, 2.029, 7.571]], "Sb": [[12.375, 0.559, 3.975], [5.629, 0.037, 10.912], [1.279, 6.978, 9.346], [0.761, 12.649, 6.789], [8.537, 11.046, 1.458], [13.927, 8.133, 6.541], [3.672, 7.827, 4.255], [5.436, 2.415, 7.131], [5.187, 12.865, 8.435], [6.818, 12.22, 12.497], [6.892, 4.383, 9.234], [13.285, 11.728, 11.66], [5.189, 5.456, 11.797], [9.297, 5.657, 4.183], [3.379, 7.25, 1.257], [13.27, 9.0, 10.614], [8.713, 9.17, 10.157], [2.346, 2.892, 10.139], [5.458, 5.384, 0.439], [7.768, 6.968, 14.238], [4.06, 2.879, 12.409], [3.095, 10.464, 12.098], [1.451, 0.167, 10.426], [6.549, 9.489, 3.099], [1.466, 4.164, 12.591], [12.098, 8.733, 4.275], [12.768, 10.262, 8.081], [10.816, 11.146, 13.12], [2.626, 6.797, 11.992], [10.76, 8.417, 12.03], [13.789, 6.217, 1.328], [1.8, 9.979, 5.971]], "Se": [[0.629, 1.04, 3.341], [11.817, 4.937, 7.117], [0.652, 4.746, 4.932], [8.033, 13.691, 14.291], [4.49, 10.376, 0.382], [13.476, 1.868, 6.764], [11.751, 3.055, 2.422], [6.234, 10.094, 7.185], [11.816, 6.219, 3.762], [12.998, 5.243, 10.619], [8.274, 1.012, 9.312], [3.975, 2.216, 3.294], [6.3, 5.119, 3.876], [9.002, 11.768, 7.246], [8.134, 3.812, 6.838], [8.145, 1.674, 2.796], [12.335, 12.315, 5.099], [2.071, 11.685, 2.877], [10.315, 9.002, 1.837], [5.477, 13.532, 2.651], [10.511, 0.407, 12.26], [13.762, 1.546, 13.875], [9.179, 5.59, 10.167], [1.874, 11.061, 9.709], [5.412, 9.422, 10.996], [7.955, 3.107, 12.825], [11.158, 4.686, 13.446], [14.076, 7.649, 13.458], [1.873, 5.158, 1.598], [3.179, 5.482, 7.838], [9.651, 8.092, 6.332], [14.275, 8.561, 2.569], [3.178, 14.183, 14.214], [2.832, 1.614, 6.816], [0.544, 11.396, 13.713], [11.892, 13.806, 8.784], [11.94, 13.502, 1.712], [9.095, 12.489, 3.505], [9.669, 0.65, 5.645]]}}, "run_times": ["melt and quench on a learned NEP in LAMMPS, and an anneal on PET-MAD-S 1.6, 6 runs (97 to 103 atoms): 1,110 to 1,207 s each on 4 vCPUs (AMD EPYC).", "r²SCAN+rVV10 relaxation in VASP, 6 runs (97 to 103 atoms): 480 to 1,191 s each on 16 vCPUs (AMD EPYC, Intel Xeon).", "r²SCAN response to a field in VASP, 4 runs (97 to 103 atoms): 1,460 to 3,499 s each on 16 vCPUs (AMD EPYC, Intel Xeon).", "r²SCAN+rVV10 force constants in VASP, 4 runs (97 to 103 atoms): 322 to 504 s each on 16 vCPUs (Intel Xeon).", "r²SCAN+rVV10 elastic constants in VASP, 6 runs (97 to 103 atoms): 605 to 1,240 s each on 16 vCPUs (AMD EPYC, Intel Xeon).", "HSE06 levels in VASP, 4 runs (97 to 103 atoms): 158 to 250 s each on 16 vCPUs (AMD EPYC, Intel Xeon).", "r²SCAN optical spectrum in VASP, 4 runs (97 to 103 atoms): 410 to 705 s each on 16 vCPUs (AMD EPYC, Intel Xeon)."]}